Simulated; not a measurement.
{"formula": "CaS", "space_group": "Fm-3m", "property": "the optical frequencies, with the atoms that move in each", "method": {"name": "lattice dynamics at Γ, starting from the crystal as relaxed in LDA", "program": "our DFT code", "run_in": "LDA", "as_run": ["Our DFT code calculated the vibrations at Γ by perturbation theory in LDA, for the relaxed crystal."], "in_general": "The harmonic frequencies at the zone centre of the primitive cell are calculated in the ground state's own method and magnetic order, for a metal or an insulator. They leave out the longitudinal shift, anharmonicity and the rest of the zone, so they can't show that a crystal is stable. Against 15 or more crystals' measurements, r²SCAN's and HSE06's highest frequency was typically 2 or 3% off, more if soft. Our DFT code gives the force constants, or VASP the forces on displaced atoms, from which our own scripts take them. The scripts impose the crystal's symmetry and the acoustic sum rule, and find the modes."}, "notes": ["Our DFT code calculated the vibrations at Γ by perturbation theory in LDA, for the relaxed crystal."], "structure": {"cell": {"a": 5.564}, "sites": [["Ca", "4a", 0, 0, 0], ["S", "4b", 0.5, 0.5, 0.5]], "relaxed_in": "LDA", "starting_structure": "a measured one from the Crystallography Open Database"}, "values": {"lowest_optical_vibration_at_Γ_in_cm⁻¹": 242, "highest_vibration_at_Γ_without_the_longitudinal_shift_in_cm⁻¹": 242}, "notes_on_the_results": {"notes": ["Optical vibrations at Γ in cm⁻¹: 242 (×3). Its kinetic energy is 56% S and 44% Ca. In a polar crystal these are the transverse frequencies.", "Each element's frequency in cm⁻¹, if one of its atoms moved in every primitive cell, all in step, with the other atoms held, as a root mean square over sites and directions: Ca 161 and S 181. That leaves out the forces between an atom and its own copies, the nearest 3.9 Å away, so an atom that moved alone could be far faster. The root mean square of all the frequencies at Γ, with the three acoustic ones as zero, is 171 cm⁻¹."]}, "run_times": {"this_calculation": ["Our DFT code, LDA DFPT Γ-point phonons with their ground state (2 atoms, 7×7×7 k-mesh): 3 s on 4 vCPUs (Intel Xeon)."]}}